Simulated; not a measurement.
{"formula": "Mg2CoWO6", "space_group": "P2_1/c", "property": "magnetic ground state among collinear orders", "method": {"name": "r²SCAN+U (U = 2.3 eV on Co and 3 eV on W)", "program": "dft", "known_error": "On oxides and halides with a U in our tests, it told rightly whether a magnet has a net moment or is an antiferromagnet in 158 of 184, missed measured ordered moments by 0.3 μB on average, and gave an order to 10 of 11 that really have none. Its competing phases and elements may have used any of our builds. Put on one zero, their energies agreed within 0.13 meV per atom in nine of ten, but about one magnetic run in fifty ended in another state."}, "notes": ["The moments are spins alone, and a site's is that within a sphere whose radius is about 0.4 of its atom's shortest bond.", "A label such as O2 counts that element's sites, in the structure's order.", "The values with spin–orbit coupling rest on a further run, with no atom moved and the spins started along c. All the others leave it out.", "In our tests on oxides, the gap in r²SCAN with a U missed measured ones by 0.5 eV on average, and was about as often too wide as too narrow."], "caution": "Some of these results are doubtful; see the notes after them.", "structure": {"cell": {"a": 5.107, "b": 5.279, "c": 9.187, "beta": 123.55}, "sites": [["Mg", "4e", 0.2243, 0.0502, 0.7308], ["Co", "2a", 0, 0, 0], ["W", "2d", 0.5, 0, 0.5], ["O", "4e", 0.1348, 0.1763, 0.4504], ["O", "4e", 0.2438, 0.701, 0.409], ["O", "4e", 0.401, 0.0856, 0.2695]], "relaxed_in": "r²SCAN+U (U = 2.3 eV on Co and 3 eV on W)", "starting_structure": "a calculated one from the Materials Project"}, "values": {"magnetic_order": "antiferromagnetic", "kind_of_order_is_decided_in_this_method": true, "net_moment_μB_per_formula_unit": 0.0, "site_moments_μB": {"Co": [2.56, -2.56], "O2": [0.03, -0.03]}, "with_spin_orbit": {"sizes_of_spin_moments_μB": {"Co": 2.56}}, "without_it_on_the_same_k_points": {"sizes_of_spin_moments_μB": {"Co": 2.56}}, "list_of_orders": [{"order": "the ground state's order (spins opposed in all of the Co–Co pairs at 5.11 Å, none at 5.28 Å and half at 5.30 Å)", "energy_meV_per_magnetic_atom": -6.2}, {"order": "spins opposed in none of the Co–Co pairs at 5.11 Å, all at 5.28 Å and half at 5.30 Å", "energy_meV_per_magnetic_atom": -4.1}, {"order": "spins opposed in all of the Co–Co pairs at 5.11 Å, all at 5.28 Å and half at 5.30 Å", "energy_meV_per_magnetic_atom": -1.8}, {"order": "spins opposed in none of the Co–Co pairs at 5.11 Å, none at 5.28 Å and half at 5.30 Å", "energy_meV_per_magnetic_atom": -1.7}, {"order": "parallel spins", "energy_meV_per_magnetic_atom": 0}]}, "ground_state": {"method": "r²SCAN+U", "program": "dft", "energy_above_hull_meV_per_atom": 72}, "notes_on_the_results": {"notes": ["By their coarse meshes of k-points, the list's energies can be several meV off.", "Another structure of this formula, one from the Materials Project in space group R3, lies 41 meV per atom below the crystal.", "Spins are opposed in all of the Co–Co pairs at 5.11 Å and in none at 5.28 Å. The spins form alternating (1 0 −2) layers, 4.2 Å apart.", "This is the lowest state found from nine collinear starts. The list's distances and energies, per Co, are from rougher runs with fewer k-points, on the structure relaxed from parallel spins. With the full k-points, and relaxed only where that promised a gain, this state lies 6.2 meV per Co below parallel spins. Relaxing this order promised next to no gain, so its structure is the one to which the parallel start relaxed. The list leaves out further states, from −1.4 up.", "The electrons with a U may settle in several states, and this is the lowest that a search found in this cell."]}}